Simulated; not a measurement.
{"formula": "YSc2Ru2", "space_group": "P4/mbm", "property": "orbital make-up of the electronic states", "method": {"name": "r²SCAN, with Löwdin's projections of the states", "program": "our DFT code", "known_error": "In our tests on 61 crystals, our DFT code and VASP agreed within 0.05 eV on a centre and 1 point on a share nine times in ten, but another choice of orbitals often changes a share by 10 to 60% of itself, and typically moves a centre by 0.1 eV, or by 0.3 for an early metal's d and 0.7 for a metal's p."}, "notes": ["Our DFT code projects the states on free atoms' orbitals, made orthogonal by Löwdin's method, and our own script averages over energy, so counts and shares are approximate.", "A shell's centre is the mean energy of the middle 80% of its filled states, over all its element's atoms, and its marks are the means around their 10% and 90% points. Its count includes its share of the bonds, so a formally empty shell has one too.", "Energies are from the Fermi level, and states are counted down to −12 eV, or −17 for Y 4d and Sc 3d. A shell may have gaps between its marks, so its centre is a mean and needn't be a level. Weight in a distant band can pull a mark far out, and the centre too.", "Densities of states are of both spins, and are converged to about 5%, except beside narrow peaks and in dips. Those at the Fermi level are averaged over about 0.1 eV, so beside a steep edge they take in its tail.", "The rest of the states lies in shells that aren't named, such as most elements' outer s, or in no orbital, as between the atoms. Most metals' empty p shells aren't projected on, so their neighbours' counts and shares take in part of that weight.", "The d shells of Y and Sc are wide enough to take in part of the neighbours' states, so their weight in the filled states and at the Fermi level can be too high."], "values": {"filled_shells": {"Y 4d": {"electrons_per_atom": 2.1, "centre_eV": -2.04, "lower_mark_eV": -3.2, "upper_mark_eV": -0.5}, "Sc 3d": {"electrons_per_atom": 1.7, "centre_eV": -2.02, "lower_mark_eV": -3.1, "upper_mark_eV": -0.6}, "Ru 4d": {"electrons_per_atom": 7.6, "centre_eV": -1.88, "lower_mark_eV": -3.0, "upper_mark_eV": -0.8}}, "states_at_the_fermi_level_per_eV_per_atom": 0.43, "mean_states_per_eV_per_atom_in_ranges_from_the_fermi_level": {"−1.5 to 0 eV": 1.06, "−0.3 to 0 eV": 0.44, "0 to 0.3 eV": 0.48, "0 to 1.5 eV": 0.85}, "shares_at_the_fermi_level_percent": {"Ru 4d": 28, "Sc 3d": 27, "Y 4d": 21, "the rest": 24}, "states_at_the_fermi_level_per_eV_per_atom_of_its_element": {"Y 4d": 0.46, "Sc 3d": 0.29, "Ru 4d": 0.3}}, "structure": {"cell": {"a": 7.656, "c": 3.297}, "sites": [["Y", "2a", 0, 0, 0], ["Sc", "4h", 0.1418, 0.6418, 0.5], ["Ru", "4g", 0.345, 0.845, 0]], "relaxed_in": "r²SCAN", "starting_structure": "a calculated one from the Alexandria database"}, "ground_state": {"method": "r²SCAN", "program": "our DFT code", "energy_above_hull_meV_per_atom": 112, "magnetic_order": "none"}, "notes_on_the_results": {"notes": ["Within 1.5 eV of the Fermi level the density of states, per eV and atom and averaged over about 0.1 eV, is highest (1.71) at −1.15 eV. Within 1.5 eV of the Fermi level it is lowest (0.43) at −0.05 eV."]}, "run_times": {"this_property": ["Our DFT code, r²SCAN single point with density of states (10 atoms, 275 k-points, 1,620-point k-mesh for the density of states): 11 s on 16 vCPUs (AMD EPYC)."]}}